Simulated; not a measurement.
{"formula": "HfPdPtAl", "space_group": "F-43m", "property": "orbital make-up of the electronic states", "method": {"name": "r²SCAN, with Löwdin's projections of the states", "program": "our DFT code", "known_error": "In our tests on 61 crystals, our DFT code and VASP agreed within 0.05 eV on a centre and 1 point on a share nine times in ten, but another choice of orbitals often changes a share by 10 to 60% of itself, and typically moves a centre by 0.1 eV, or by 0.3 for an early metal's d and 0.7 for a metal's p."}, "notes": ["Our DFT code projects the states on free atoms' orbitals, made orthogonal by Löwdin's method, and our own script averages over energy, so counts and shares are approximate.", "A shell's centre is the mean energy of the middle 80% of its filled states, over all its element's atoms, and its marks are the means around their 10% and 90% points. Its count includes its share of the bonds, so a formally empty shell has one too.", "Energies are from the Fermi level, and states are counted down to −12 eV, or −17 for Hf 5d and Al 3p. A shell may have gaps between its marks, so its centre is a mean and needn't be a level. Weight in a distant band can pull a mark far out, and the centre too.", "Densities of states are of both spins, and are converged to about 5%, except beside narrow peaks and in dips. Those at the Fermi level are averaged over about 0.1 eV, so beside a steep edge they take in its tail.", "The rest of the states lies in shells that aren't named, such as most elements' outer s, or in no orbital, as between the atoms. Most metals' empty p shells aren't projected on, so their neighbours' counts and shares take in part of that weight.", "These states are calculated without spin–orbit coupling, which would split Hf 5d and Pt 5d."], "values": {"filled_shells": {"Hf 5d": {"electrons_per_atom": 2.9, "centre_eV": -3.57, "lower_mark_eV": -6.5, "upper_mark_eV": -0.5}, "Pd 4d": {"electrons_per_atom": 9.3, "centre_eV": -3.87, "lower_mark_eV": -5.5, "upper_mark_eV": -2.0}, "Pt 5d": {"electrons_per_atom": 8.9, "centre_eV": -4.28, "lower_mark_eV": -5.7, "upper_mark_eV": -2.4}, "Al 3p": {"electrons_per_atom": 2.4, "centre_eV": -3.81, "lower_mark_eV": -6.8, "upper_mark_eV": -0.6}}, "states_at_the_fermi_level_per_eV_per_atom": 0.49, "mean_states_per_eV_per_atom_in_ranges_from_the_fermi_level": {"−1.5 to 0 eV": 0.51, "−0.3 to 0 eV": 0.46, "0 to 0.3 eV": 0.54, "0 to 1.5 eV": 0.38}, "shares_at_the_fermi_level_percent": {"Hf 5d": 37, "Al 3p": 19, "Pd 4d": 17, "Pt 5d": 16, "the rest": 11}, "states_at_the_fermi_level_per_eV_per_atom_of_its_element": {"Hf 5d": 0.73, "Pd 4d": 0.33, "Pt 5d": 0.31, "Al 3p": 0.38}}, "structure": {"cell": {"a": 6.397}, "sites": [["Hf", "4a", 0, 0, 0], ["Pd", "4c", 0.25, 0.25, 0.25], ["Pt", "4d", 0.75, 0.75, 0.75], ["Al", "4b", 0.5, 0.5, 0.5]], "relaxed_in": "r²SCAN", "starting_structure": "a calculated one from the Open Quantum Materials Database"}, "ground_state": {"method": "r²SCAN", "program": "our DFT code", "energy_above_hull_meV_per_atom": 81, "magnetic_order": "none"}, "notes_on_the_results": {"notes": ["Within 1.5 eV of the Fermi level the density of states, per eV and atom and averaged over about 0.1 eV, is highest (0.77) at −1.25 eV. It stays above half of that from −1.43 to +0.47 eV. Within 1.5 eV of the Fermi level it is lowest (0.22) at the lower end of that range."]}, "run_times": {"this_property": ["Our DFT code, r²SCAN single point with density of states (4 atoms, 10×10×10 k-mesh, 18×18×18 k-mesh for the density of states): 19 s on 4 vCPUs (AMD EPYC)."]}}